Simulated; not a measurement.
{"formula": "Mg4NiIn", "space_group": "C2/c", "property": "relaxed structure and formation energy", "method": {"name": "r²SCAN", "program": "dft", "known_error": "On alloys and other crystals with few anions or none in our tests, it missed measured formation enthalpies by 0.05 eV per atom and volumes by 1.5% on average. Its competing phases and elements may have used any of our builds. Put on one zero, their energies agreed within 0.13 meV per atom in nine of ten, but about one magnetic run in fifty ended in another state."}, "notes": ["A learned potential took the relaxation's first steps, and DFT finished it. No distortion of lower symmetry was looked for, except any that an order of spins or orbitals brings, so the crystal may be unstable against one.", "The hull is built from a list of measured and predicted phases of these elements, in the same method. Most of those were relaxed by a learned potential and then loosely by DFT, which in a few left the potential's cell as it was.", "In our tests the cohesive energies of 22 transition metals missed by 0.4 eV per atom on average, and a compound carries its elements' errors in proportion.", "The states at the Fermi level are averaged over about 0.1 eV.", "A label such as Mg1 counts that element's sites, in the structure's order.", "The formation energy is relative to hcp Mg, ferromagnetic fcc Ni and tetragonal In."], "values": {"formation_energy_eV_per_atom": -0.117, "energy_above_hull_meV_per_atom": 14, "cohesive_energy_eV_per_atom": 2.43, "band_gap_eV": 0.0, "states_at_fermi_level_per_eV_per_atom": 0.39, "unenhanced_sommerfeld_coefficient_mJ_per_K2_per_mol_of_atoms": 0.92, "density_g_per_cm3": 3.68, "volume_Å3_per_atom": 20.35, "magnetic_order": "none", "dimensions_of_bonding": 3, "is_polar": false, "nearest_neighbours_Å": {"Mg–Ni": 2.56, "Mg–In": 2.96}, "neighbours": {"Mg1": "2 Ni at 2.56 and 2.62 Å (60° apart), 2 In at 2.96 and 2.99 Å and 7 Mg at 3.06 to 3.29 Å", "Mg2": "2 Ni at 2.65 and 2.66 Å (59° apart), 3 In (1 at 3.06, 1 at 3.13 and 1 at 3.19 Å) and 7 Mg at 3.11 to 3.35 Å", "Ni": "8 Mg at 2.56 to 2.66 Å and 2 Ni at 2.60 Å", "In": "10 Mg at 2.96 to 3.19 Å"}, "lowest_mixture_of_other_formulas": [{"formula": "Mg3In", "space_group": "Pm-3m", "share_of_atoms": 0.5, "formation_energy_eV_per_atom": -0.111, "structure_is_from": "the Materials Project"}, {"formula": "Mg2Ni", "space_group": "P6_222", "share_of_atoms": 0.375, "formation_energy_eV_per_atom": -0.123, "structure_is_from": "the Materials Project"}, {"formula": "MgNiIn", "space_group": "Fddd", "share_of_atoms": 0.125, "formation_energy_eV_per_atom": -0.218, "structure_is_from": "Alexandria"}], "energy_above_that_mixture_meV_per_atom": 12}, "structure": {"cell": {"a": 8.023, "b": 12.422, "c": 5.194, "beta": 109.35}, "sites": [["Mg", "8f", 0.1095, 0.1677, 0.0582], ["Mg", "8f", 0.221, 0.4234, 0.3556], ["Ni", "4e", 0, 0.0022, 0.25], ["In", "4e", 0, 0.6293, 0.25]], "relaxed_in": "r²SCAN", "before_relaxation": {"source": "a calculated one from the Alexandria database", "space_group": "C2/c", "cell": {"a": 8.197, "b": 12.354, "c": 5.245, "beta": 110.07}, "sites": [["Mg", "8f", 0.1103, 0.1699, 0.0624], ["Mg", "8f", 0.2248, 0.4203, 0.3542], ["Ni", "4e", 0, 0.0017, 0.25], ["In", "4e", 0, 0.6247, 0.25]]}}, "notes_on_the_results": {"notes": ["The crystal lies 14 meV per atom above another structure of this formula, one from Alexandria in space group Immm. That structure has a formation energy of −0.132 eV per atom and 20.1 Å³ per atom, and is listed with 12 atoms in its primitive cell. On its own mesh of k-points, that structure's gap is zero in r²SCAN.", "No lower state came from starting with parallel or opposed spins."]}, "run_times": {"relaxation_and_ground_state": ["The learned potential PET-OMat, first guess at the structure, which DFT may not use (12 atoms): 9 s on 4 vCPUs (Intel Xeon).", "r²SCAN single point, 4 runs (12 atoms): from 17 s (120 k-points, light settings) to 27 s (45 k-points, spin-polarised) on 4 vCPUs (Intel Xeon), summing to 88 s.", "r²SCAN single point, 9 runs: from 8 s (12 atoms, 384 k-points) to 30 s (24 atoms, 60 k-points, spin-polarised, light settings) on 16 vCPUs, summing to 2.8 min.", "r²SCAN relaxation (12 atoms, 175 k-points, 5 steps): 10 s on 16 vCPUs (AMD EPYC).", "r²SCAN single point with band energies (12 atoms, 200 k-points, bands at 268 k-points): 12 s on 16 vCPUs (AMD EPYC).", "Together these used 57 vCPU-minutes."]}}